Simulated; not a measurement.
{"formula": "NbRu2Au", "space_group": "P4/mmm", "property": "orbital make-up of the electronic states", "method": {"name": "r²SCAN, with Löwdin's projections of the states", "program": "our DFT code", "known_error": "In our tests on 61 crystals, our DFT code and VASP agreed within 0.05 eV on a centre and 1 point on a share nine times in ten, but another choice of orbitals often changes a share by 10 to 60% of itself, and typically moves a centre by 0.1 eV, or by 0.3 for an early metal's d and 0.7 for a metal's p."}, "notes": ["Our DFT code projects the states on free atoms' orbitals, made orthogonal by Löwdin's method, and our own script averages over energy, so counts and shares are approximate.", "A shell's centre is the mean energy of the middle 80% of its filled states, over all its element's atoms, and its marks are the means around their 10% and 90% points. Its count includes its share of the bonds, so a formally empty shell has one too.", "Energies are from the Fermi level, and states are counted down to −12 eV, or −17 for Nb 4d. A shell may have gaps between its marks, so its centre is a mean and needn't be a level. Weight in a distant band can pull a mark far out, and the centre too.", "Densities of states are of both spins, and are converged to about 5%, except beside narrow peaks and in dips. Those at the Fermi level are averaged over about 0.1 eV, so beside a steep edge they take in its tail.", "The rest of the states lies in shells that aren't named, such as most elements' outer s, or in no orbital, as between the atoms. Most metals' empty p shells aren't projected on, so their neighbours' counts and shares take in part of that weight.", "These states are calculated without spin–orbit coupling, which would split Au 5d."], "values": {"filled_shells": {"Nb 4d": {"electrons_per_atom": 4.1, "centre_eV": -3.13, "lower_mark_eV": -6.4, "upper_mark_eV": -1.0}, "Ru 4d": {"electrons_per_atom": 7.3, "centre_eV": -2.55, "lower_mark_eV": -5.5, "upper_mark_eV": -0.7}, "Au 5d": {"electrons_per_atom": 9.4, "centre_eV": -5.88, "lower_mark_eV": -6.8, "upper_mark_eV": -3.1}}, "states_at_the_fermi_level_per_eV_per_atom": 0.53, "mean_states_per_eV_per_atom_in_ranges_from_the_fermi_level": {"−1.5 to 0 eV": 0.87, "−0.3 to 0 eV": 0.54, "0 to 0.3 eV": 0.63, "0 to 1.5 eV": 0.76}, "shares_at_the_fermi_level_percent": {"Ru 4d": 75, "Nb 4d": 10, "Au 5d": 6, "the rest": 8}, "states_at_the_fermi_level_per_eV_per_atom_of_its_element": {"Nb 4d": 0.21, "Ru 4d": 0.79, "Au 5d": 0.14}}, "structure": {"cell": {"a": 4.018, "c": 3.757}, "sites": [["Nb", "1a", 0, 0, 0], ["Ru", "2e", 0, 0.5, 0.5], ["Au", "1c", 0.5, 0.5, 0]], "relaxed_in": "r²SCAN", "starting_structure": "a calculated one from the Alexandria database"}, "ground_state": {"method": "r²SCAN", "program": "our DFT code", "energy_above_hull_meV_per_atom": 53, "magnetic_order": "none"}, "notes_on_the_results": {"notes": ["Within 1.5 eV of the Fermi level the density of states, per eV and atom and averaged over about 0.1 eV, is highest (1.45) at the upper end of that range. Within 1.5 eV of the Fermi level it is lowest (0.34) at +0.75 eV."]}, "run_times": {"this_property": ["Our DFT code, r²SCAN single point with density of states (4 atoms, 810 k-points, 4,608-point k-mesh for the density of states): 23 s on 4 vCPUs (AMD EPYC)."]}}